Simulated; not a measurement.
{"formula": "C6H8I4N4Pb", "space_group": "C2/c", "property": "Bader charges", "method": {"name": "r²SCAN+rVV10, with Bader's analysis of the density", "program": "our DFT code", "known_error": "In our tests on over 100 crystals, our DFT code's and VASP's mean charges of an element differed by 0.01 e in the median, and by about 0.3 e at most, in perchlorates, where our DFT code's match a calculation with all the electrons."}, "notes": ["Sites are numbered by element in the order of the structure's list, and are given only where an element's atoms differ by 0.05 e or more.", "A Bader charge is not an oxidation state: in a salt it's usually smaller, and in an alloy it also counts how the atoms share the space.", "Our own script averages the atoms' charges, and gives any maximum of the density on a bond between two like atoms of a non-metal or metalloid to those atoms.", "The values leave out spin–orbit coupling.", "The remaining notes are on the crystal's structure and ground state.", "Without spin–orbit coupling, the gap in r²SCAN+rVV10 of a compound of Pb, Bi or Po can be far wider than the real one, as it is in PbTe and Bi₂Te₃.", "With spin–orbit coupling a gap in r²SCAN+rVV10 is usually too narrow, so it needn't be nearer the real one than the gap without."], "caution": "The crystal's structure or ground state is in some doubt; see the notes after the results.", "structure": {"cell": {"a": 8.712, "b": 9.499, "c": 19.168, "beta": 99.34}, "sites": [["Pb", "4e", 0, 0.1495, 0.25], ["C", "8f", 0.0241, 0.3214, 0.8768], ["C", "8f", 0.0667, 0.4488, 0.9064], ["C", "8f", 0.1982, 0.2843, 0.9726], ["N", "8f", 0.1069, 0.2219, 0.9184], ["N", "8f", 0.1736, 0.4234, 0.9656], ["H", "8f", 0.0319, 0.446, 0.39], ["H", "8f", 0.0566, 0.2934, 0.6699], ["H", "8f", 0.0967, 0.1149, 0.9106], ["H", "8f", 0.2331, 0.4993, 0.9975], ["I", "8f", 0.0796, 0.1502, 0.42], ["I", "8f", 0.2436, 0.4116, 0.2452]], "relaxed_in": "r²SCAN+rVV10", "starting_structure": "a measured one from the Crystallography Open Database"}, "values": {"mean_charges_e": {"Pb": 1.02, "C": 0.67, "N": -1.32, "H": 0.34, "I": -0.62}, "charges_of_unlike_sites_e": {"C1": 0.45, "C2": 0.43, "C3": 1.14, "H1": 0.17, "H2": 0.18, "H3": 0.5, "H4": 0.5}, "mean_basin_volumes_Å3": {"Pb": 26.9, "C": 9.9, "N": 14.4, "H": 4.3, "I": 52.5}}, "ground_state": {"method": "r²SCAN+rVV10", "program": "our DFT code", "energy_above_hull_meV_per_atom": 148, "magnetic_order": "none"}, "notes_on_the_results": {"notes": ["The remaining notes are on the crystal's structure and ground state.", "The ground state's band edges weren't searched for again with spin–orbit coupling, so its gap with that may be too wide."]}, "run_times": {"this_property": ["Our DFT code, r²SCAN+rVV10 single point with Bader charges (46 atoms, 60 k-points): 34 s on 16 vCPUs (AMD EPYC)."]}}